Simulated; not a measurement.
{"formula": "BaWO4", "space_group": "I4_1/a", "property": "surface energy and band edges", "of": {"face": "(0 0 1)", "termination": "2 O, with BaW at 1.00 Å beneath it as cut"}, "method": {"name": "r²SCAN on a slab, with HSE06 for the band edges that are marked so", "program": "dft", "known_error": "In our tests on ten faces, ionisation energies were on average 0.4 eV off in HSE06 and 0.8 in r²SCAN, and up to 1.1 and 1.7 too low (MgO), and seven faces' affinities 0.3 and 0.4 eV off on average, and up to 0.9 and 1.2; the surface energy is untested."}, "notes": ["The band edges are the crystal's own, and leave out the face's states in the gap.", "The cut breaks 12.6 Ba–O (2.75 Å) bonds per nm², for the two new faces together.", "The slab is bare and stoichiometric. A learned potential (PET-OMat) chose its cut and starting positions, from which r²SCAN relaxed it, with its middle held. A reconstruction may have been missed.", "The values leave out spin–orbit coupling.", "The remaining notes are on the crystal's structure and ground state.", "In a wide-gap oxide of Ti, V, Nb, Ta, Mo or W, the gap in r²SCAN is typically 0 to 15% below the measured edge of absorption, by our tests."], "values": {"surface_energy_J_per_m2": 0.45, "ionisation_energy_eV": 7.35, "electron_affinity_eV": 2.1, "ionisation_energy_hse06_eV": 8.11, "electron_affinity_hse06_eV": 1.77, "gap_at_face_eV": 5.14, "filled_surface_states_above_valence_top_eV": 0.11, "tensile_surface_stress_averaged_over_directions_N_per_m": 0.8, "outer_atoms_move_out_from_slab_middle_A": {"O": -0.12}}, "structure": {"origin_choice": 2, "cell": {"a": 5.644, "c": 12.683}, "sites": [["Ba", "4a", 0, 0.25, 0.125], ["W", "4b", 0, 0.25, 0.625], ["O", "16f", 0.125, 0.0197, 0.7036]], "relaxed_in": "r²SCAN", "starting_structure": "a calculated one from the Materials Project", "slab": {"atoms": 36, "thickness_A": 19.0, "surface_cell": {"a": 5.64, "b": 5.64, "gamma": 90.0}}}, "ground_state": {"method": "r²SCAN", "program": "dft", "energy_above_hull_meV_per_atom": 0, "magnetic_order": "none"}, "notes_on_the_results": {"notes": ["The remaining notes are on the crystal's structure and ground state.", "The crystal's relaxation began in space group C2/c with 12 atoms in the primitive cell, and ended within 0.03 Å of the higher symmetry of space group I4_1/a."]}, "run_times": {"this_property": ["The learned potential PET-OMat, first guess at the structure, which DFT may not use (12 atoms): 9 s on 4 vCPUs (AMD EPYC).", "The learned potential PET-OMat, screening and relaxations of candidate slabs, 3 runs (at most 128 atoms): from 77 s (1 face) to 12 min (14 faces) on 16 vCPUs, summing to 14 min.", "r²SCAN relaxation in a fixed cell, 6 runs (9 k-points, cell with vacuum): from 33 s (24 atoms, 5 steps) to 5.3 min (60 atoms, 7 steps) on 16 vCPUs, summing to 11 min.", "r²SCAN single point, 7 runs: from 5 s (12 atoms, 60 k-points) to 30 s (24 atoms, 16 k-points, cell with vacuum) on 4 vCPUs (AMD EPYC), summing to 1.7 min.", "r²SCAN single point, 5 runs (cell with vacuum): from 7 s (24 atoms, 12 k-points) to 32 s (60 atoms, 9 k-points) on 16 vCPUs (AMD EPYC), summing to 92 s.", "r²SCAN single point with band energies, 3 runs (cell with vacuum): from 24 s (36 atoms, 16 k-points, bands at 38 k-points) to 77 s (60 atoms, 9 k-points, bands at 20 k-points) on 16 vCPUs (AMD EPYC), summing to 2.1 min.", "r²SCAN single point with band energies (12 atoms, 32 k-points, bands at 1 k-point): 6 s on 4 vCPUs (AMD EPYC).", "HSE06 single point with band energies (12 atoms, 32 k-points, bands at 6 k-points): 41 s on 16 vCPUs (AMD EPYC).", "HSE06 single point, 3 runs (cell with vacuum): from 96 s (24 atoms, 9 k-points) to 16 min (36 atoms, 4 k-points) on 16 vCPUs (AMD EPYC), summing to 20 min.", "Together these used 13 vCPU-hours.", "These runs were for 3 cuts of its faces together."]}}